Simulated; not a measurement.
{"material": "amorphous Zn₆₄In₃₆ oxide", "family": "amorphous oxide semiconductors", "design": {"base": "Zn", "second": "In", "second_percent": 36, "third": null, "third_percent": 0, "fourth": null, "fourth_percent": 0}, "nominal_atomic_percent": {"In": 16.51, "O": 54.13, "Zn": 29.36}, "method": "The learned potential PET-MAD-S 1.6 cooled 6 melts of about 97 atoms (starting temperature 3000 to 3300 K) at 68 to 590 K/ps, with its pressure corrected to DFT's, to 45% of their starting temperature, and then to 300 K in a few ps. r²SCAN+rVV10 then relaxed each glass's atoms and volume at 0 K. Springs kept the hot anions from pairing. So fast a quench leaves more disorder than a real glass has, and the composition may really crystallise or unmix. VASP then calculated the cells in r²SCAN+rVV10 at one k-point, without spin. A cell counts as relaxed if no force is over 0.15 eV/Å. A learned potential proposes how the ions follow a strain or a field, and directions in which it slides are pinned. That can leave one cell's modulus a fifth too high. The moduli are Voigt's averages, an upper bound. Neighbours are counted within 1.32 times the cation's usual distance to its three nearest anions, and their means are over the cations. The mean bond length averages each kind of bond's median. The formation energy is from the elements' crystals and molecules, whose runs had their own cutoff and k-meshes, with no correction. The electrons' responses are plain r²SCAN's. ε∞ is from our DFT code, by perturbation theory on a 3×3×3 mesh, with the cells as VASP had relaxed them. The ions' part of κ is VASP's, with Born charges from a finite field at one k-point. The spectrum is VASP's, of independent electrons on a 3×3×3 mesh, with the empty bands raised by HSE06's shift. Tauc's line is fitted where α is 30,000 to 200,000 per cm, and no gap is given where it ends well below the cells' lowest transitions. The index is at 633 nm, from our DFT code's ε∞, with that spectrum's dispersion.", "check_against_measurements": {"summary": "Against measurements on dense films and bulk glasses of oxides and oxynitrides, this method's mean error, and its root-mean-square error in a change, were: density 1% low and 5% (45 cases); Young's modulus 18% low and 21% (29 cases); index 1% high and 3% (34 cases); dielectric constant κ 3% low and 37% (76 cases); Tauc gap 13% low and 23% (31 cases, and 1 with no value). Over amorphous materials of all sorts, they were 1% high and 2% for 50 bond lengths, and 1% high and 13% for 53 coordination numbers. No formation energy or thermal conductivity was compared. Those cases had ε∞ from VASP's finite field at one k-point, so the index and κ with our DFT code's ε∞ haven't been compared with measurements.", "properties": {"density": {"bar": "met", "least_change_taken_as_resolved": "12%"}, "Young's modulus": {"bar": "missed, with an error in a change of 21% (23% among films), against a bar of 11% and 64% for predicting no change", "least_change_taken_as_resolved": "26%"}, "refractive index": {"bar": "missed, with an error in a change of 4.1% among films, against a bar of 3.5% and 19% for predicting no change", "least_change_taken_as_resolved": "7%"}, "dielectric constant κ": {"bar": "missed, with an error in a change of 37% (45% among films), against a bar of 15% and 90% for predicting no change", "least_change_taken_as_resolved": "57%"}, "mean bond length": {"bar": "missed, with an error in a change of 2.7% among films, against a bar of 2% and 22% for predicting no change", "least_change_taken_as_resolved": "4%"}, "mean coordination number": {"bar": "missed, with an error in a change of 13% (15% among films), against a bar of 10% and 69% for predicting no change", "least_change_taken_as_resolved": "17%"}}}, "density_g_per_cm3": {"mean": 6.134, "standard_error": 0.044, "cells": 6}, "youngs_modulus_gpa": {"mean": 96.262, "standard_error": 3.415, "cells": 5}, "refractive_index": {"mean": 2.243, "standard_error": 0.014, "cells": 4}, "static_dielectric_constant": {"mean": 14.122, "standard_error": 0.38, "cells": 4}, "mean_coordination": {"mean": 4.619, "standard_error": 0.048, "cells": 6}, "mean_bond_length_angstrom": {"mean": 2.054, "standard_error": 0.004, "cells": 6}, "formation_energy_ev_per_atom": {"mean": -1.625, "standard_error": 0.002, "cells": 6}, "reuss_lower_bound_on_youngs_modulus_gpa": 90.722, "neighbours": {"In": {"O": {"number": 5.365, "median_distance_angstrom": 2.15}}, "O": {"In": {"number": 1.63, "median_distance_angstrom": 2.15}, "Zn": {"number": 2.288, "median_distance_angstrom": 1.985}}, "Zn": {"O": {"number": 4.203, "median_distance_angstrom": 1.985}}}, "notes_on_the_results": {"remarks": ["1 of the 6 melts showed Bragg peaks at first, and ended amorphous only when cooled again, faster.", "Cell 4 gave no elastic constants. They came out unstable, which this method's noise can cause.", "HSE06's highest filled and lowest empty levels at Γ, which may be a defect's, lie 1.83, 2.01, 2.19, 2.06 eV apart in the cells. It puts the six levels on each side of the gap 1.20 eV further apart, on average, than r²SCAN does.", "No Tauc gap is given, since the fitted line ends below the cells' lowest transitions.", "The cells' own indices are 2.261, 2.257, 2.201, 2.255, and those cells' mean density is 6.144 g/cm³.", "These cells' mean spectrum absorbs at the index's wavelength (α is about 1,000 cm⁻¹), so that figure is the real part."]}, "run_times": ["melt and quench on the learned potential PET-MAD-S 1.6, 6 runs (96 to 98 atoms): 2,405 to 6,053 s each on 16 vCPUs (AMD EPYC, Intel Xeon).", "r²SCAN response to a field in our DFT code, 4 runs (96 to 98 atoms): 27 to 34 s each on one H100."]}